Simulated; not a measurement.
{"formula": "Hf5Ru4Au", "space_group": "P4/mmm", "property": "optical response and colour of a metal", "method": {"name": "r²SCAN", "program": "dft", "known_error": "In our tests on 21 metals, its reflectance near 633 nm missed the measured one by 4 percentage points in the median, but by 19 to 28 in copper, TiN and AuAl₂, and in an earlier test by 38 in VN."}, "notes": ["The spectrum is that of independent particles, without local fields or spin–orbit coupling. The free electrons' damping isn't calculated, but taken as 0.1 eV. The transitions between bands are smeared by 0.1 eV, and their lifetimes, which would smooth peaks and dips, are left out.", "A reflectance is a flat surface's at normal incidence, and the colour is that of its mirror reflection in daylight. They and ε are means over polarisations. The film is free-standing and has that mean ε, and the sunlight is AM1.5G. The sphere is far smaller than the wavelength, and a value for a range is a mean over photon energy. The dip is the lowest clear local minimum from 390 to 750 nm, and its place is only rough.", "The lowest plasmon is taken as the first energy at which ε₁ rises through zero with an ε₂ under 2, or under 5 if that zero is sharp. The strongest peak of energy loss can lie far higher. Over 8 eV ε₁ often grazes zero, so the plasmon can be many eV wide, and another zero could have counted. Its energy hasn't been tested against measurement."], "structure": {"cell": {"a": 3.219, "c": 16.79}, "sites": [["Hf", "1a", 0, 0, 0], ["Hf", "2g", 0, 0, 0.1931], ["Hf", "2g", 0, 0, 0.3876], ["Ru", "2h", 0.5, 0.5, 0.0966], ["Ru", "2h", 0.5, 0.5, 0.2908], ["Au", "1d", 0.5, 0.5, 0.5]], "relaxed_in": "r²SCAN", "starting_structure": "a calculated one from the Alexandria database"}, "values": {"unscreened_plasma_energy_of_free_electrons_eV": 3.89, "least_unscreened_plasma_energy_over_polarisations_eV": 2.96, "polarisation_of_plasmon_and_onset": "across c", "lowest_plasmon_eV": 12.66, "interband_onset_eV": null, "reflectance_percent": {"450 nm": 42, "550 nm": 47, "633 nm": 52, "650 nm": 53}, "permittivity_at_633_nm": {"ε1": 2.1, "ε2": 19}, "dip_in_reflectance": {"wavelength_nm": 440, "reflectance_percent": 42}, "interband_ε2": {"0.5 eV": 50, "0.75 eV": 35, "1 eV": 35, "1.25 eV": 30, "1.5 eV": 22, "2 eV": 18, "3 eV": 14, "5 eV": 13}, "colour_CIELAB": {"L*": 75, "a*": 0, "b*": 5, "C*": 5}, "sunlight_absorbed_by_an_opaque_piece_percent": 46, "daylight_through_a_10_nm_film_percent": 26, "width_of_hyperbolic_range_eV": 0.0, "absorption_of_a_small_sphere_in_water_um2_per_um3": {"400 to 700 nm": 13, "700 to 1350 nm": 5.3}, "mean_interband_ε2_from_800_to_2500_nm": 33}, "ground_state": {"method": "r²SCAN", "program": "dft", "energy_above_hull_meV_per_atom": 39, "magnetic_order": "none"}, "notes_on_the_results": {"notes": ["The free electrons' plasma energy is 3.89 eV (4.3 across c and 3.0 along c). The plasmon is given for light polarised across c, where the crystal conducts best. That polarisation's ε₁ first rises through zero at 1.17 eV, but with an ε₂ of 25 that is too damped to count as a plasmon. The lowest zero that is sharp, or has little loss, is the plasmon at 12.66 eV.", "Up to 8 eV, the mean ε₂ of the transitions between bands has a local peak of 18 at 4.3 eV. For light polarised across c, the ε₂ of the transitions between bands is already over 1 at 0.3 eV, the lowest energy that is looked at, so no onset is given. A clear window, in which it stays under 1 just above the plasmon, is looked for only where the plasmon lies under 5 eV.", "At 633 nm, by axis, ε is 4.4 + 20i across c and −2.4 + 16i along c.", "The absorption of a small sphere of it in water has no strong, clear peak between 0.5 and 5 eV, but rises to 41 μm² per μm³ by 5 eV. The sphere's plasmon needs ε₁ near −3.5 and a small ε₂.", "From 1.23 eV to 2.03 eV, ε₁ is negative for one polarisation and positive for another, and that is the widest of several such stretches. But to count as hyperbolic it has to be larger in size than ε₂ in both, and no such range is 0.05 eV wide. Within that stretch it comes nearest at 1.53 eV, where ε is 6.8 + 21i across c and −8.0 + 24i along c."]}, "run_times": {"this_property": ["r²SCAN single point with independent-particle optics (10 atoms, 392 k-points, 205 bands, k·p interpolation between the k-points): 2.9 min on 4 vCPUs (Intel Xeon)."]}}